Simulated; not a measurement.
{"series": "Films of PtZn (space group P4/mmm) with diffuse faces", "what_changes": "the face and the current's direction", "about": "These values are gathered from the members' own records, and the series may have further members that aren't given here. A pair of members is compared in the methods that have both. The methods disagree on it if two put it in opposite orders, each by more than any stated margin, and it's otherwise too close to tell if one is within that margin. Signs are counted likewise. A percentage is null where the mean size is within the margin. Agreement between methods doesn't show that they're right.", "quantities": [{"quantity": "the resistivity at 10 nm and 295 K, in µΩ cm", "methods_and_checks": ["Plane-wave PAW DFT, on perfect crystals, each at its functional's own 0 K lattice. Each film or square line is a flawless single crystal at 295 K, with the bulk's bands, and with walls that are assumed to scatter every electron diffusely. Grain boundaries, liners, surface states and confinement are left out, so the narrowest widths only show that model's limit. It's solved in the relaxation-time approximation, in which each state takes the transport time of the nearest patch of the Fermi surface in the bulk's full Boltzmann solution for scattering by phonons. A mean is over 192 evenly spread orientations, as for long grains in series. This model passed its lab check on elemental metals' films. With diffuse faces the main method differed from 16 measured rises in resistivity of thin single-crystal films, of 6 elemental metals and nearly all from one laboratory, by 39% on average (12 too low), where our limit for passing is 50%, and gave about half of the one magnet's. It differed from 12 less certain values by a factor of 1.5 on average. An earlier study of this model missed a stricter limit on more films. Lines are unchecked. No compound has a firm check. The indices count a conventional cell whose a, b and c are 2.85, 2.85 and 3.48 Å."], "members": [{"member": "(001), with the current along [100]", "r²SCAN": 12.6, "PBEsol": 12.2, "RPBE": 13.6, "r²SCAN with spin–orbit coupling": 12.8}, {"member": "(001), with the current at right angles to [100]", "r²SCAN": 12.6, "PBEsol": 12.2, "RPBE": 13.6, "r²SCAN with spin–orbit coupling": 12.8}, {"member": "(100), with the current along [010]", "r²SCAN": 12.4, "PBEsol": 11.9, "RPBE": 13.3, "r²SCAN with spin–orbit coupling": 13.3}, {"member": "(100), with the current at right angles to [010]", "r²SCAN": 6.87, "PBEsol": 6.7, "RPBE": 7.34, "r²SCAN with spin–orbit coupling": 7.53}, {"member": "(110), with the current along [001]", "r²SCAN": 5.32, "PBEsol": 5.21, "RPBE": 5.68, "r²SCAN with spin–orbit coupling": 5.91}, {"member": "(110), with the current at right angles to [001]", "r²SCAN": 7.71, "PBEsol": 7.51, "RPBE": 8.31, "r²SCAN with spin–orbit coupling": 8.18}, {"member": "(101), with the current along [010]", "r²SCAN": 9.57, "PBEsol": 9.35, "RPBE": 10.4, "r²SCAN with spin–orbit coupling": 10.5}, {"member": "(101), with the current at right angles to [010]", "r²SCAN": 7.05, "PBEsol": 6.81, "RPBE": 7.57, "r²SCAN with spin–orbit coupling": 7.68}, {"member": "(111), with the current along [1-10]", "r²SCAN": 8.56, "PBEsol": 8.4, "RPBE": 9.33, "r²SCAN with spin–orbit coupling": 9.05}, {"member": "(111), with the current at right angles to [1-10]", "r²SCAN": 6.33, "PBEsol": 6.14, "RPBE": 6.83, "r²SCAN with spin–orbit coupling": 7.07}], "agreement": {"margin": 0.08, "all methods": {"on_each_member's_sign": {"agree": 10, "disagree": 0}, "on_each_pair's_order": {"agree": 42, "disagree": 2, "too_close_to_tell": 1}}, "PBEsol against r²SCAN": {"on_each_member's_sign": {"agree": 10, "disagree": 0}, "on_each_pair's_order": {"agree": 44, "disagree": 0, "too_close_to_tell": 1}, "mean_difference": -0.259, "mean_absolute_difference_as_percent_of_the_mean_size": 2.9, "mean_absolute_difference_in_changes_between_members_as_percent_of_their_mean_size": 4.5}, "RPBE against r²SCAN": {"on_each_member's_sign": {"agree": 10, "disagree": 0}, "on_each_pair's_order": {"agree": 44, "disagree": 0, "too_close_to_tell": 1}, "mean_difference": 0.695, "mean_absolute_difference_as_percent_of_the_mean_size": 7.8, "mean_absolute_difference_in_changes_between_members_as_percent_of_their_mean_size": 8.6}, "r²SCAN with spin–orbit coupling against r²SCAN": {"on_each_member's_sign": {"agree": 10, "disagree": 0}, "on_each_pair's_order": {"agree": 42, "disagree": 2, "too_close_to_tell": 1}, "mean_difference": 0.581, "mean_absolute_difference_as_percent_of_the_mean_size": 6.5, "mean_absolute_difference_in_changes_between_members_as_percent_of_their_mean_size": 9.2}}}]}